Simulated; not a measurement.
{"formula": "TbNi2B2", "space_group": "C2/c", "property": "optical response and colour of a metal", "method": {"name": "r²SCAN", "program": "our DFT code", "known_error": "In our tests on 21 metals, its reflectance near 633 nm missed the measured one by 4 percentage points in the median, but by 19 to 28 in copper, TiN and AuAl₂, and in an earlier test by 38 in VN."}, "notes": ["The spectrum is that of independent particles, without local fields or spin–orbit coupling. The free electrons' damping isn't calculated, but taken as 0.1 eV. The transitions between bands are smeared by 0.1 eV, and their lifetimes, which would smooth peaks and dips, are left out.", "A reflectance is a flat surface's at normal incidence, and the colour is that of its mirror reflection in daylight. They and ε are means over polarisations. The film is free-standing and has that mean ε, and the sunlight is AM1.5G. The sphere is far smaller than the wavelength, and a value for a range is a mean over photon energy.", "The 4f electrons of Tb are held in the core, so every transition from or to them is missing.", "The lowest plasmon is taken as the first energy at which ε₁ rises through zero with an ε₂ under 2, or under 5 if that zero is sharp. The strongest peak of energy loss can lie far higher. Over 8 eV ε₁ often grazes zero, so the plasmon can be many eV wide, and another zero could have counted. Its energy hasn't been tested against measurement.", "The remaining notes are on the crystal's structure and ground state.", "Tb is calculated as trivalent, with its 4f electrons held in the core, so their moment and levels are left out. Its PAW file is pslibrary's, regenerated with an added f projector that was set by agreement with VASP."], "structure": {"cell": {"a": 8.383, "b": 5.29, "c": 6.795, "beta": 126.95}, "sites": [["Tb", "4e", 0, 0.1199, 0.25], ["Ni", "8f", 0.1248, 0.4056, 0.7001], ["B", "8f", 0.1711, 0.3258, 0.0265]], "relaxed_in": "r²SCAN", "starting_structure": "a measured one from the Crystallography Open Database"}, "values": {"unscreened_plasma_energy_of_free_electrons_eV": 3.46, "least_unscreened_plasma_energy_over_polarisations_eV": 2.67, "polarisation_of_plasmon_and_onset": "in the direction in which the crystal conducts best", "lowest_plasmon_eV": 16.78, "interband_onset_eV": null, "reflectance_percent": {"450 nm": 44, "550 nm": 52, "633 nm": 50, "650 nm": 52}, "permittivity_at_633_nm": {"ε1": -0.01, "ε2": 15}, "interband_ε2": {"0.5 eV": 60, "0.75 eV": 39, "1 eV": 31, "1.25 eV": 24, "1.5 eV": 22, "2 eV": 15, "3 eV": 11, "5 eV": 6.6}, "plasmonic_quality_−ε1/ε2_at_633_nm": 0.0, "colour_CIELAB": {"L*": 76, "a*": -3, "b*": 6, "C*": 6}, "sunlight_absorbed_by_an_opaque_piece_percent": 44, "daylight_through_a_10_nm_film_percent": 29, "width_of_hyperbolic_range_eV": 0.0, "absorption_of_a_small_sphere_in_water_um2_per_um3": {"400 to 700 nm": 19, "700 to 1350 nm": 6.1}, "mean_interband_ε2_from_800_to_2500_nm": 33}, "ground_state": {"method": "r²SCAN", "program": "our DFT code", "energy_above_hull_meV_per_atom": 0, "magnetic_order_without_4f_moments": "none"}, "notes_on_the_results": {"notes": ["The free electrons' plasma energy is 3.46 eV (3.9 along b, 3.6 at 17° from a and 2.7 at 53° from c). The plasmon is given for light polarised in the direction in which the crystal conducts best. That polarisation's ε₁ first rises through zero at 2.07 eV, but with an ε₂ of 13 that is too damped to count as a plasmon. The lowest zero that is sharp, or has little loss, is the plasmon at 16.78 eV.", "For light polarised in the direction in which the crystal conducts best, the ε₂ of the transitions between bands is already over 1 at 0.3 eV, the lowest energy that is looked at, so no onset is given. A clear window, in which it stays under 1 just above the plasmon, is looked for only where the plasmon lies under 5 eV.", "At 633 nm, by axis, ε is −4.0 + 15i at 26° from a, −1.1 + 12i along b and 5.0 + 18i at 63° from c. Depending on the polarisation, the reflectance runs from 47 to 55%, a contrast of 7 points by the unrounded values.", "The absorption of a small sphere of it in water has no strong, clear peak between 0.5 and 5 eV, but rises to 52 μm² per μm³ by 5 eV. The sphere's plasmon needs ε₁ near −3.5 and a small ε₂.", "From 5.43 eV to 8 eV, the highest that is looked at, ε₁ is negative for one polarisation and positive for another, and that is the widest of several such stretches. But to count as hyperbolic it has to be larger in size than ε₂ in both, and no such range is 0.05 eV wide. Within that stretch it comes nearest at 7.28 eV, where ε is −1.2 + 5.8i nearly perpendicular to the ab plane and 1.2 + 6.1i along b."]}, "run_times": {"this_property": ["Our DFT code, r²SCAN single point with independent-particle optics (10 atoms, 480 k-points, 70 empty bands): 45 min on 4 vCPUs (AMD EPYC)."]}}